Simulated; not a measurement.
{"formula": "TlMgInCl6", "space_group": "P-31c", "property": "band gap under pressure", "method": {"name": "r²SCAN+rVV10, from cells of slightly less and more volume with the shape and atoms relaxed, at 0 K", "program": "dft", "known_error": "In our tests of r²SCAN on nine mostly stiff crystals without moments, the gap's dE/d ln V was on average 1.0 eV from the measured one and its dE/dP 7 meV per GPa, though a soft crystal's error per GPa can be many times that."}, "notes": ["The slopes leave out spin–orbit coupling, which can change them.", "The remaining notes are on the crystal's structure and ground state.", "Without spin–orbit coupling, the gap in r²SCAN+rVV10 of a halide of Tl or Pb is typically about 10% too narrow."], "structure": {"cell": {"a": 6.519, "c": 13.872}, "sites": [["Tl", "2b", 0, 0, 0], ["Mg", "2c", "1/3", "2/3", 0.25], ["In", "2d", "2/3", "1/3", 0.25], ["Cl", "12i", 0.0028, 0.3725, 0.146]], "relaxed_in": "r²SCAN+rVV10", "starting_structure": "a calculated one from the Alexandria database"}, "values": {"gap_slope_with_pressure_meV_per_GPa": -223, "gap_slope_with_log_volume_eV": 4.5, "least_direct_gap_slope_with_log_volume_eV": 4.47, "hydrostatic_bulk_modulus_GPa": 20.2}, "ground_state": {"method": "r²SCAN+rVV10", "program": "dft", "energy_above_hull_meV_per_atom": 16, "band_gap_eV": 3.64, "band_gap_with_spin_orbit_eV": 3.59, "magnetic_order": "none"}, "notes_on_the_results": {"notes": ["With 2% less and more volume (steps of 0.02 in ln V), and the shape and atoms relaxed, the pressure changes by +0.42 and −0.39 GPa, which is a bulk modulus of 20.2 GPa. Each 1% of volume changes a by 0.07% and c by 0.86%.", "The r²SCAN+rVV10 gap changes by −91 meV when squeezed and by +89 meV when stretched, so dE/d ln V is 4.50 eV and dE/dP is −223.0 meV per GPa.", "The least direct gap changes by −90 meV when squeezed and by +88 meV when stretched, so its dE/d ln V is 4.47 eV and its dE/dP is −221.2 meV per GPa."]}, "run_times": {"this_property": ["r²SCAN+rVV10 relaxation in a fixed cell, 5 runs (18 atoms, 108 k-points): from 9 s (3 steps) to 18 s (1 step) on 16 vCPUs, summing to 66 s.", "r²SCAN+rVV10 single point with band energies, 3 runs (18 atoms, 32 k-points, bands at 19 k-points): 5 to 8 s each on 16 vCPUs, summing to 20 s.", "Together these used 23 vCPU-minutes."]}}